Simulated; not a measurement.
{"material": "amorphous Sb₂₅Ga₆Si₆Se₆₃", "family": "chalcogenide glasses", "design": {"Ge": 0, "As": 0, "Sb": 25, "Si": 6, "Ga": 6, "chalcogens": {"Se": 100}}, "nominal_atomic_percent": {"Sb": 25, "Ga": 6, "Si": 6, "Se": 63.0}, "method": "One small cell of this glass, which a learned potential quenched from the melt. r²SCAN-D3 in the DFT code relaxed the atoms without spin, in a cell whose volume the potential had set, and HSE06 was run on the result. A gap lies between a cell's highest filled and lowest empty levels at Γ. The gap without tail states leaves about four orbitals per hundred atoms out of each band. The formation energy is from the elements' crystals, with no correction. The quench is many orders of magnitude faster than any real melt's, and the glass has no hydrogen or pores, so a deposited film may be denser or lighter. This composition may crystallise or unmix when it is really melted. In tests r²SCAN-D3 lowered the potential's resting cells by 20 to 75 meV/atom, so the potential's structures are approximate. No glass with Sb and without Ge was compared with measurements. In such selenides this potential has given Sb four Se at 2.72 Å, where measured Ge–Ga–Sb–Se glasses have three at 2.58 Å, so this network may be its artefact.", "check_against_measurements": "None of these values has been checked against measurements.", "atoms_in_the_cell": {"Ga": 5, "Sb": 19, "Se": 49, "Si": 4}, "shows_crystalline_order": false, "formation_energy_ev_per_atom": -0.267, "relaxation": {"converged": true, "steps": 21, "energy_change_ev": -2.711, "largest_force_left_ev_per_angstrom": 0.054}, "structure_from_the_learned_potential": {"cubic_cell_side_angstrom": 13.253, "positions_angstrom": {"Ga": [[10.421, 1.537, 0.797], [11.145, 11.891, 1.306], [10.491, 2.673, 10.587], [3.978, 12.718, 11.41], [8.085, 0.032, 2.684]], "Sb": [[11.78, 5.73, 4.5], [12.63, 6.586, 0.442], [4.72, 2.533, 12.95], [7.337, 3.299, 2.648], [1.252, 10.687, 8.451], [6.128, 12.654, 7.42], [12.995, 9.435, 3.309], [12.55, 9.078, 10.931], [10.472, 6.007, 7.996], [0.521, 0.249, 3.128], [3.352, 10.257, 3.779], [6.32, 10.049, 12.295], [9.46, 8.192, 2.426], [6.397, 6.217, 7.467], [3.034, 6.539, 11.871], [0.011, 2.469, 6.257], [11.938, 0.239, 8.855], [0.697, 4.042, 13.063], [2.749, 5.161, 5.615]], "Se": [[6.228, 7.546, 13.05], [10.785, 8.513, 4.681], [3.662, 8.028, 2.426], [11.254, 6.798, 11.401], [12.805, 2.48, 9.916], [7.314, 11.081, 9.38], [4.685, 6.878, 5.623], [1.733, 11.343, 2.015], [10.246, 3.531, 12.819], [1.463, 9.417, 5.338], [6.906, 3.357, 5.219], [7.06, 1.799, 8.29], [7.935, 8.282, 6.931], [6.255, 0.517, 11.751], [9.17, 4.099, 9.159], [8.479, 12.407, 6.157], [3.517, 3.529, 3.719], [8.97, 12.764, 0.462], [10.3, 5.713, 2.176], [3.83, 10.374, 11.736], [1.255, 0.182, 5.684], [1.318, 8.267, 12.892], [9.587, 1.928, 3.165], [12.771, 3.232, 3.837], [6.092, 10.672, 1.583], [7.837, 11.421, 4.138], [5.414, 7.711, 9.382], [0.516, 11.706, 10.729], [11.545, 9.664, 0.649], [1.031, 8.231, 9.126], [12.062, 10.625, 7.339], [0.671, 6.807, 3.044], [10.726, 9.756, 9.037], [4.748, 3.625, 10.555], [4.745, 0.343, 5.269], [10.94, 1.429, 6.694], [9.532, 5.077, 5.774], [2.662, 0.989, 12.753], [2.964, 4.959, 0.728], [12.858, 5.354, 7.252], [9.865, 0.331, 10.35], [4.808, 10.343, 6.869], [3.769, 0.251, 9.083], [12.549, 0.412, 0.389], [1.242, 5.016, 10.751], [5.972, 1.136, 2.3], [11.642, 12.065, 3.694], [3.78, 3.436, 7.27], [7.118, 7.475, 3.454]], "Si": [[5.479, 1.604, 9.846], [4.765, 2.596, 5.382], [6.386, 9.388, 8.182], [5.812, 8.432, 1.849]]}}, "structure_relaxed_by_dft": {"cubic_cell_side_angstrom": 13.253, "positions_angstrom": {"Ga": [[10.201, 1.612, 0.632], [11.11, 11.87, 0.805], [10.369, 2.622, 10.409], [3.654, 12.952, 11.635], [8.18, 0.093, 2.706]], "Sb": [[12.446, 5.073, 4.763], [11.766, 5.834, 13.049], [4.636, 3.025, 13.204], [7.399, 3.433, 2.975], [1.42, 10.615, 8.675], [6.455, 12.583, 7.401], [12.86, 9.096, 3.296], [12.366, 9.054, 10.95], [10.664, 5.89, 7.785], [0.537, 13.142, 2.886], [3.223, 10.272, 3.782], [6.171, 10.483, 12.545], [9.404, 8.62, 2.455], [6.256, 6.166, 7.769], [2.649, 6.81, 12.369], [0.703, 1.912, 6.162], [12.374, 0.282, 8.947], [0.668, 3.445, 12.339], [3.067, 5.271, 5.433]], "Se": [[6.37, 7.919, 13.127], [10.743, 8.606, 4.697], [3.701, 8.002, 2.515], [10.883, 6.816, 10.797], [12.757, 2.913, 9.983], [7.226, 11.129, 9.568], [4.887, 7.04, 5.736], [1.888, 11.2, 1.768], [9.584, 3.449, 12.53], [1.301, 9.218, 5.245], [7.345, 3.232, 5.588], [6.928, 1.678, 8.591], [7.984, 8.132, 7.368], [5.933, 0.597, 12.004], [9.253, 3.989, 8.751], [8.77, 12.394, 6.212], [4.105, 3.498, 3.766], [8.863, 12.793, 0.444], [9.839, 6.221, 1.494], [3.659, 10.589, 11.907], [1.263, 12.753, 5.406], [0.371, 7.878, 13.237], [9.71, 2.027, 3.06], [0.076, 2.868, 3.786], [5.962, 10.855, 1.948], [8.015, 11.484, 4.207], [5.181, 7.791, 9.553], [0.423, 11.4, 10.936], [10.771, 9.769, 12.978], [1.048, 8.191, 9.294], [12.186, 11.046, 7.564], [0.251, 6.402, 2.936], [10.831, 9.655, 8.832], [4.943, 3.83, 10.727], [4.775, 0.401, 5.687], [11.504, 1.454, 6.776], [9.999, 5.142, 5.195], [2.551, 1.394, 13.106], [2.765, 4.885, 0.838], [13.196, 5.19, 7.189], [10.051, 0.249, 9.995], [5.032, 10.434, 6.893], [3.38, 0.553, 9.399], [12.336, 0.596, 0.134], [1.526, 5.207, 10.665], [6.122, 1.269, 2.385], [11.557, 11.862, 3.217], [3.965, 3.694, 7.321], [7.256, 7.613, 3.531]], "Si": [[5.25, 1.661, 10.087], [5.138, 2.642, 5.638], [6.37, 9.362, 8.42], [5.859, 8.567, 1.989]]}}, "run_times": ["a learned potential's quench at 0.5 K/ps in LAMMPS, 4 melts to a run, 4 runs (400 atoms): 5,442 to 7,999 s each on 4 vCPUs (AMD EPYC).", "a learned potential's quench of 6 small cells in LAMMPS (83 atoms): 351 s on 4 vCPUs (AMD EPYC).", "r²SCAN-D3 relaxation, 6 runs (77 to 83 atoms): 302 to 879 s each on 16 vCPUs (AMD EPYC, Intel Xeon).", "r²SCAN-D3 single point, 6 runs (77 to 83 atoms): 10 to 15 s each on 16 vCPUs (AMD EPYC).", "HSE06 single point, 6 runs (77 to 83 atoms): 29 to 66 s each on 16 vCPUs (AMD EPYC, Intel Xeon)."]}